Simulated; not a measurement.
{"subject": "A step of wet etching: the Si–O bond of SiF₃–OSiH₃, attacked in water by two HF, with 3 further water molecules", "context": "The cluster is a free molecule that stands for one site of SiO₂, with no lattice to hold it. The etchant is met in concentrated HF. Clusters and etchants are crossed systematically, so this needn't be a workable etch, and one step's rate isn't a film's etch rate.", "cluster_smiles": "F[Si:1](F)(F)[O:2][SiH3]", "etchant_smiles": "[FH:3].F", "numbered_atoms": "1 is the centre, 2 leaves it, and 3 or an atom like it attacks. Protons on N, O, S and halogens are free to move, so the names are of the starting forms.", "total_charge": 0, "method": {"search": "A learned potential (OrbMol-v2), with a correction for the solvent that we fitted to DFT, searched at random for the complexes, intermediates and saddles, with protons passing directly or by way of the other molecules. It kept only paths on which the named etchant breaks the named bond, though a water may bind the centre too, and which leave the cluster's other bonds whole. So an attack by another of the molecules, on another bond or on a capping group may be faster. Most of that search ran on a quicker network that we taught to copy the potential, which then refined the lowest. All structures are closed shells, so no path by way of radicals, or of the solid's own electrons and holes, was searched.", "structures_and_vibrations": "B3LYP-D4 in PySCF, in a C-PCM continuum of water with SMD's radii (but at least 2 Å for metals), then converged the lowest candidates, followed each saddle downhill to both its ends by relaxations in short steps, and gave the vibrations, by differences of its forces. Its basis is def2-SVP on H to F, and def2-TZVP on heavier atoms without the main groups' f functions, with diffuse functions on N, chalcogens and halogens. Every structure, vibration and energy here is from DFT or beyond. ", "energies": "Final energies are single points by PySCF, in the def2-TZVPD basis with density fitting, in SMD's continuum of water at 25 °C, with SMD18's radii for Br and I and at least 2 Å for each metal. Elements past Kr have def2's scalar-relativistic core potentials, and there is no other relativity, no spin–orbit coupling and no counterpoise correction. The second continuum is C-PCM, with 1.2 times the van der Waals radii (1.32 Å for H, and at least 2.4 Å for metals) and no surface tensions. The values in a vacuum are on the same structures. There most ions with two or more negative charges don't bind their last electrons, which only the basis holds in. CCSD(T) is a composite estimate of its basis limit in a vacuum, with ωB97M-V's solvation energy added: Hartree–Fock in quadruple zeta, MP2's correlation extrapolated from triple and quadruple zeta (both by PySCF), and Psi4's DLPNO-CCSD(T) less its local MP2 in triple zeta, with its normal cut-offs, but for a tight one on pairs and looser ones on triples. The bases are jun-cc-pV(n+d)Z for H, B to F and Al to Cl, cc-pwCVnZ for the d block, and aug-cc-pwCVnZ less its highest diffuse shell for the heavier p block, with core potentials from Cu on. The d block's outer cores and the heavier p block's d shells are correlated, and other cores are frozen. On 14 small reactions of ours, the local approximation was 0.014 eV (0.6% of their mean size) from canonical CCSD(T) on average, and at most 0.04 eV (3%), and bound every complex a little too weakly.", "charges_and_bond_orders": "Charges, Wiberg's bond orders (both in intrinsic atomic orbitals) and frontier levels are ωB97M-V's in SMD. Atoms are numbered by their lines in that point's own structure, and angles are in degrees.", "free_energies": "A free energy adds to each method's energy the zero-point and thermal terms of a rigid rotor and harmonic oscillator, with Grimme's free-rotor entropy for soft modes, at 1 mol/L. Each state is the lowest arrangement that was found for it, with no symmetry number or entropy of conformers, so values are for one bond. Changes of conformer and of hydrogen bonds, the moves of protons away from an intermediate's centre or within the reactants' and products' complexes, and a metal's uptake of water are all taken to be fast.", "barriers_and_rates": "The barrier is the largest rise in free energy along the path, from the separate reactants, their complex, or any intermediate that is reached before that rise's top. B3LYP-D4, with estimated thermal terms, judges which minima off the path are so reached. But where such a minimum seemed deep enough to raise the barrier, and its way in lay within about 30 kJ/mol of that top, ωB97M-V at 25 °C settles it for all methods. Every method's barrier is along the path that is lowest by ωB97M-V, which needn't be its own lowest. Rates are Eyring's, with no tunnelling or recrossing. The continuum is that of pure water at 25 °C at every temperature, which is a rough stand-in for a hot or concentrated bath, and its own entropy is counted in the energy. Bringing molecules together costs a gas's entropy here, so a barrier from the separate reactants probably grows too fast with temperature, by roughly 15 kJ/mol in 100 K, and these rates give no reliable activation energy."}, "known_errors": "These calculations missed their check against measurements, in every method. On 31 measured rates of molecules in water, ωB97M-V's barriers are 13 kJ/mol (17%) off on average, which is over a hundredfold in rate. It orders 49 of 53 clearly different pairs of molecules' rates rightly, but its differences are about as far off as the measured ones are large. Against 19 etch rates of Si, Ge and their compounds, each taken as one site's barrier, it's 27 kJ/mol (30%) off, and orders only 16 of 21 clear pairs rightly, so it doesn't predict selectivities. Its 22 activation energies are 30 kJ/mol (51%) too low on average. No molecule tested an oxidation, fluoride's attack on Si, or any bond of Si or Ge but Si–O, and nothing tested HfO₂, ZrO₂, a low-k film or any III–V compound but AlN. For Si–O bonds, ωB97M-V's barriers are 13 kJ/mol (19%) too high on average for four methylsiloxanes with H₃O⁺ and OH⁻, but 30 (30%) too low against six etch rates of silica. In our own tests, three new searches in place of the one, with an earlier and less thorough way of following them up, moved 102 barriers by 4 kJ/mol (6%) on average, 13 of them by over 10, and by at most 26. Converging and vibrating the structures again in a triple-zeta basis on every atom moved 21 smaller cases' barriers by 1.2 kJ/mol (1.4%) on average, and by at most 4. The forces leave out the grid's response. Adding it, on a finer grid, moved 34 structures' free energies by 0.3 kJ/mol on average (0.4% of a typical barrier), and by at most 3.", "separate_reactants": {"about": "The zero of every level is the cluster alone at 1 mol/L, and the etchant together with its waters at 1 mol/L, each in the continuum. That leaves out the coming together of HF and HF from a dilute bath, whose free energy is +4 kJ/mol by ωB97M-V at 1 mol/L, from three waters round each.", "cluster": {"centre": "Si2", "centre's_charge": 2.16, "centre's_neighbours": [{"atoms": "Si2–O5", "group": "O(Si), which leaves", "length_ang": 1.569, "bond_order": 0.81, "charge": -1.02, "hydrogen_bonds_accepted": 0}, {"atoms": "Si2–F1", "group": "F", "length_ang": 1.585, "bond_order": 0.66, "charge": -0.57, "hydrogen_bonds_accepted": 0, "angle_from_the_leaving_atom": 112}, {"atoms": "Si2–F3", "group": "F", "length_ang": 1.586, "bond_order": 0.66, "charge": -0.57, "hydrogen_bonds_accepted": 0, "angle_from_the_leaving_atom": 112}, {"atoms": "Si2–F4", "group": "F", "length_ang": 1.586, "bond_order": 0.66, "charge": -0.57, "hydrogen_bonds_accepted": 0, "angle_from_the_leaving_atom": 112}], "highest_filled_eV": -11.712, "lowest_empty_eV": 0.612}, "etchant_with_its_waters": {"molecules": "2 HF + 3 H₂O", "highest_filled_eV": -11.835}}, "mechanism": "associative: the centre takes a new group, and the bond breaks afterwards", "lowest_path_found": [{"point": "the reactants' complex", "molecules": "Si₂H₃OF₃ + 2 HF + 3 H₂O", "free_energy_at_25_C_kJ_per_mol": {"ωB97M-V": 23.5, "PBE0-D3(BJ)": 26.0, "r²SCAN-D4": 18.5, "LC-ωPBE-D3(BJ)": 26.5, "CCSD(T)": 28.7, "ωB97M-V in C-PCM": 31.2}, "energy_without_thermal_terms_by_ωB97M-V_kJ_per_mol": -26.9, "centre": "Si2", "centre's_charge": 2.13, "centre's_neighbours": [{"atoms": "Si2–O5", "group": "O(Si), which leaves", "length_ang": 1.577, "bond_order": 0.8, "charge": -1.02, "hydrogen_bonds_accepted": 0}, {"atoms": "Si2–F1", "group": "F", "length_ang": 1.584, "bond_order": 0.66, "charge": -0.56, "hydrogen_bonds_accepted": 0, "angle_from_the_leaving_atom": 114}, {"atoms": "Si2–F3", "group": "F", "length_ang": 1.59, "bond_order": 0.65, "charge": -0.57, "hydrogen_bonds_accepted": 0, "angle_from_the_leaving_atom": 109}, {"atoms": "Si2–F4", "group": "F", "length_ang": 1.585, "bond_order": 0.66, "charge": -0.57, "hydrogen_bonds_accepted": 0, "angle_from_the_leaving_atom": 114}]}, {"point": "saddle 1", "what": "Between the two ends of its descents, Si2–F8 forms and H20 moves from F8 to O10.", "unstable_mode_per_cm": "38i", "that_mode_mostly_changes": ["Si2–F8", "F8–H20", "O10–H20"], "free_energy_at_25_C_kJ_per_mol": {"ωB97M-V": 28.5, "PBE0-D3(BJ)": 30.3, "r²SCAN-D4": 22.1, "LC-ωPBE-D3(BJ)": 31.2, "CCSD(T)": 36.5, "ωB97M-V in C-PCM": 37.1}, "energy_without_thermal_terms_by_ωB97M-V_kJ_per_mol": -23.9, "centre": "Si2", "centre's_charge": 2.12, "centre's_neighbours": [{"atoms": "Si2–O5", "group": "O(Si), which leaves", "length_ang": 1.582, "bond_order": 0.8, "charge": -1.02, "hydrogen_bonds_accepted": 0}, {"atoms": "Si2–F1", "group": "F", "length_ang": 1.586, "bond_order": 0.66, "charge": -0.57, "hydrogen_bonds_accepted": 0, "angle_from_the_leaving_atom": 116}, {"atoms": "Si2–F3", "group": "F", "length_ang": 1.586, "bond_order": 0.66, "charge": -0.57, "hydrogen_bonds_accepted": 0, "angle_from_the_leaving_atom": 116}, {"atoms": "Si2–F4", "group": "F", "length_ang": 1.598, "bond_order": 0.64, "charge": -0.58, "hydrogen_bonds_accepted": 0, "angle_from_the_leaving_atom": 107}, {"atoms": "Si2–F8", "group": "F", "length_ang": 2.667, "bond_order": 0.08, "charge": -0.57, "hydrogen_bonds_accepted": 2, "angle_from_the_leaving_atom": 77}], "other_changing_bonds": [{"atoms": "F8–H20", "length_ang": 1.17, "bond_order": 0.38}, {"atoms": "O10–H20", "length_ang": 1.177, "bond_order": 0.45}], "other_imaginary_modes_counted_as_real_per_cm": ["3i"]}, {"point": "intermediate 1", "what": "an adduct", "molecules": "Si₂H₃OF₄⁻ + HF + H₃O⁺ + 2 H₂O", "free_energy_at_25_C_kJ_per_mol": {"ωB97M-V": 9.1, "PBE0-D3(BJ)": 13.6, "r²SCAN-D4": 4.1, "LC-ωPBE-D3(BJ)": 12.8, "CCSD(T)": 18.1, "ωB97M-V in C-PCM": 27.1}, "energy_without_thermal_terms_by_ωB97M-V_kJ_per_mol": -59.2, "centre": "Si2", "centre's_charge": 2.05, "centre's_neighbours": [{"atoms": "Si2–O5", "group": "O(Si), which leaves", "length_ang": 1.659, "bond_order": 0.67, "charge": -1.01, "hydrogen_bonds_accepted": 1}, {"atoms": "Si2–F1", "group": "F", "length_ang": 1.626, "bond_order": 0.61, "charge": -0.59, "hydrogen_bonds_accepted": 0, "angle_from_the_leaving_atom": 121}, {"atoms": "Si2–F3", "group": "F", "length_ang": 1.639, "bond_order": 0.59, "charge": -0.58, "hydrogen_bonds_accepted": 1, "angle_from_the_leaving_atom": 120}, {"atoms": "Si2–F4", "group": "F", "length_ang": 1.717, "bond_order": 0.48, "charge": -0.59, "hydrogen_bonds_accepted": 1, "angle_from_the_leaving_atom": 90}, {"atoms": "Si2–F8", "group": "F", "length_ang": 1.684, "bond_order": 0.53, "charge": -0.62, "hydrogen_bonds_accepted": 0, "angle_from_the_leaving_atom": 93}]}, {"point": "saddle 2", "what": "Between the two ends of its descents, Si2–F8 forms, H15 moves from O9 to O5 and H22 moves from F8 to O11.", "unstable_mode_per_cm": "176i", "that_mode_mostly_changes": ["O11–H22", "F8–H22", "Si2–F8"], "free_energy_at_25_C_kJ_per_mol": {"ωB97M-V": 25.4, "PBE0-D3(BJ)": 39.5, "r²SCAN-D4": 21.1, "LC-ωPBE-D3(BJ)": 31.7, "CCSD(T)": 42.3, "ωB97M-V in C-PCM": 51.3}, "energy_without_thermal_terms_by_ωB97M-V_kJ_per_mol": -41.5, "centre": "Si2", "centre's_charge": 2.0, "centre's_neighbours": [{"atoms": "Si2–O5", "group": "O(Si), which leaves", "length_ang": 1.762, "bond_order": 0.53, "charge": -0.97, "hydrogen_bonds_accepted": 1}, {"atoms": "Si2–F1", "group": "F", "length_ang": 1.674, "bond_order": 0.53, "charge": -0.64, "hydrogen_bonds_accepted": 0, "angle_from_the_leaving_atom": 89}, {"atoms": "Si2–F3", "group": "F", "length_ang": 1.684, "bond_order": 0.52, "charge": -0.62, "hydrogen_bonds_accepted": 0, "angle_from_the_leaving_atom": 89}, {"atoms": "Si2–F4", "group": "F", "length_ang": 1.676, "bond_order": 0.54, "charge": -0.64, "hydrogen_bonds_accepted": 0, "angle_from_the_leaving_atom": 170}, {"atoms": "Si2–F7", "group": "F", "length_ang": 1.663, "bond_order": 0.54, "charge": -0.63, "hydrogen_bonds_accepted": 0, "angle_from_the_leaving_atom": 95}, {"atoms": "Si2–F8", "group": "FH", "length_ang": 1.985, "bond_order": 0.29, "charge": -0.5, "hydrogen_bonds_accepted": 0, "angle_from_the_leaving_atom": 86}], "other_changing_bonds": [{"atoms": "O5–H15", "length_ang": 1.442, "bond_order": 0.22}, {"atoms": "F8–H22", "length_ang": 1.11, "bond_order": 0.43}, {"atoms": "O9–H15", "length_ang": 1.057, "bond_order": 0.6}, {"atoms": "O11–H22", "length_ang": 1.248, "bond_order": 0.37}], "other_imaginary_modes_counted_as_real_per_cm": ["40i"]}, {"point": "intermediate 2", "what": "an adduct", "molecules": "Si₂H₄OF₅⁻ + H₃O⁺ + 2 H₂O", "free_energy_at_25_C_kJ_per_mol": {"ωB97M-V": -10.8, "PBE0-D3(BJ)": 3.5, "r²SCAN-D4": -11.5, "LC-ωPBE-D3(BJ)": -5.5, "CCSD(T)": 4.3, "ωB97M-V in C-PCM": 10.6}, "energy_without_thermal_terms_by_ωB97M-V_kJ_per_mol": -84.9, "centre": "Si2", "centre's_charge": 2.01, "centre's_neighbours": [{"atoms": "Si2–O5", "group": "OH(Si), which leaves", "length_ang": 1.911, "bond_order": 0.37, "charge": -0.83, "hydrogen_bonds_accepted": 0}, {"atoms": "Si2–F1", "group": "F", "length_ang": 1.736, "bond_order": 0.46, "charge": -0.59, "hydrogen_bonds_accepted": 1, "angle_from_the_leaving_atom": 87}, {"atoms": "Si2–F3", "group": "F", "length_ang": 1.677, "bond_order": 0.53, "charge": -0.64, "hydrogen_bonds_accepted": 0, "angle_from_the_leaving_atom": 87}, {"atoms": "Si2–F4", "group": "F", "length_ang": 1.668, "bond_order": 0.55, "charge": -0.63, "hydrogen_bonds_accepted": 0, "angle_from_the_leaving_atom": 177}, {"atoms": "Si2–F7", "group": "F", "length_ang": 1.688, "bond_order": 0.51, "charge": -0.63, "hydrogen_bonds_accepted": 0, "angle_from_the_leaving_atom": 85}, {"atoms": "Si2–F8", "group": "F", "length_ang": 1.68, "bond_order": 0.53, "charge": -0.64, "hydrogen_bonds_accepted": 0, "angle_from_the_leaving_atom": 89}]}, {"point": "saddle 3", "what": "Between the two ends of its descents, Si2–O5 breaks and H17 moves from O9 to O10.", "unstable_mode_per_cm": "40i", "that_mode_mostly_changes": ["Si2–O5"], "free_energy_at_25_C_kJ_per_mol": {"ωB97M-V": 8.5, "PBE0-D3(BJ)": 22.4, "r²SCAN-D4": 5.4, "LC-ωPBE-D3(BJ)": 18.6, "CCSD(T)": 20.8, "ωB97M-V in C-PCM": 28.6}, "energy_without_thermal_terms_by_ωB97M-V_kJ_per_mol": -62.3, "centre": "Si2", "centre's_charge": 2.06, "centre's_neighbours": [{"atoms": "Si2–O5", "group": "OH(Si), which leaves", "length_ang": 2.529, "bond_order": 0.12, "charge": -0.84, "hydrogen_bonds_accepted": 1}, {"atoms": "Si2–F1", "group": "F", "length_ang": 1.684, "bond_order": 0.52, "charge": -0.6, "hydrogen_bonds_accepted": 1, "angle_from_the_leaving_atom": 82}, {"atoms": "Si2–F3", "group": "F", "length_ang": 1.654, "bond_order": 0.56, "charge": -0.62, "hydrogen_bonds_accepted": 0, "angle_from_the_leaving_atom": 79}, {"atoms": "Si2–F4", "group": "F", "length_ang": 1.629, "bond_order": 0.59, "charge": -0.61, "hydrogen_bonds_accepted": 0, "angle_from_the_leaving_atom": 180}, {"atoms": "Si2–F7", "group": "F", "length_ang": 1.657, "bond_order": 0.56, "charge": -0.61, "hydrogen_bonds_accepted": 0, "angle_from_the_leaving_atom": 80}, {"atoms": "Si2–F8", "group": "F", "length_ang": 1.671, "bond_order": 0.55, "charge": -0.61, "hydrogen_bonds_accepted": 1, "angle_from_the_leaving_atom": 82}], "other_changing_bonds": [{"atoms": "O9–H17", "length_ang": 1.398, "bond_order": 0.27}, {"atoms": "O10–H17", "length_ang": 1.077, "bond_order": 0.56}]}, {"point": "the products' complex", "molecules": "SiF₅⁻ + SiH₄O + H₃O⁺ + 2 H₂O", "free_energy_at_25_C_kJ_per_mol": {"ωB97M-V": -2.8, "PBE0-D3(BJ)": 3.9, "r²SCAN-D4": -5.7, "LC-ωPBE-D3(BJ)": 5.1, "CCSD(T)": 1.9, "ωB97M-V in C-PCM": 13.8}, "energy_without_thermal_terms_by_ωB97M-V_kJ_per_mol": -72.0, "centre": "Si2", "centre's_charge": 2.1, "centre's_neighbours": [{"atoms": "Si2–O5", "group": "OH(Si), which leaves", "length_ang": 3.972, "bond_order": 0, "charge": -0.87, "hydrogen_bonds_accepted": 1}, {"atoms": "Si2–F1", "group": "F", "length_ang": 1.622, "bond_order": 0.61, "charge": -0.59, "hydrogen_bonds_accepted": 0}, {"atoms": "Si2–F3", "group": "F", "length_ang": 1.624, "bond_order": 0.61, "charge": -0.59, "hydrogen_bonds_accepted": 0}, {"atoms": "Si2–F4", "group": "F", "length_ang": 1.665, "bond_order": 0.56, "charge": -0.63, "hydrogen_bonds_accepted": 0}, {"atoms": "Si2–F7", "group": "F", "length_ang": 1.634, "bond_order": 0.59, "charge": -0.58, "hydrogen_bonds_accepted": 1}, {"atoms": "Si2–F8", "group": "F", "length_ang": 1.711, "bond_order": 0.5, "charge": -0.6, "hydrogen_bonds_accepted": 1}]}], "barrier": {"at_25_C_kJ_per_mol": {"ωB97M-V": 28.5, "PBE0-D3(BJ)": 39.5, "r²SCAN-D4": 22.1, "LC-ωPBE-D3(BJ)": 31.7, "CCSD(T)": 42.3, "ωB97M-V in C-PCM": 51.3}, "range_over_the_methods_kJ_per_mol": 29.2, "that_range_as_percent_of_ωB97M-V's_barrier": 103, "by_ωB97M-V_it_runs": "from the separate reactants to saddle 1", "its_parts_by_ωB97M-V_kJ_per_mol": {"energy_in_a_vacuum": -11.8, "the_continuum": -12.1, "zero_point_energy": 1.7, "thermal_enthalpy": 0.4, "minus_T_times_entropy": 50.3}, "the_same_rise_by_the_structures'_B3LYP-D4_kJ_per_mol": 30.1}, "rates": [{"celsius": 25, "barrier_by_ωB97M-V_kJ_per_mol": 28.5, "log10_of_the_rate_per_second_with_1_mol_per_L_of_etchant_with_its_parts_together": {"ωB97M-V": 7.8, "PBE0-D3(BJ)": 5.9, "r²SCAN-D4": 8.9, "LC-ωPBE-D3(BJ)": 7.2, "CCSD(T)": 5.4, "ωB97M-V in C-PCM": 3.8}}, {"celsius": 80, "barrier_by_ωB97M-V_kJ_per_mol": 38.2, "log10_of_the_rate_per_second_with_1_mol_per_L_of_etchant_with_its_parts_together": {"ωB97M-V": 7.2, "PBE0-D3(BJ)": 5.3, "r²SCAN-D4": 8.1, "LC-ωPBE-D3(BJ)": 6.5, "CCSD(T)": 4.9, "ωB97M-V in C-PCM": 3.6}}], "another_path": {"mechanism": "associative: the centre takes a new group, and the bond breaks afterwards", "points": ["the reactants' complex", "saddle 1", "intermediate 1", {"point": "saddle 4", "what": "Between the two ends of its descents, Si2–F8 forms and H17 moves from F8 to O9.", "unstable_mode_per_cm": "98i", "that_mode_mostly_changes": ["Si2–F8", "O9–H17"], "free_energy_at_25_C_kJ_per_mol": {"ωB97M-V": 28.5, "PBE0-D3(BJ)": 41.0, "r²SCAN-D4": 22.1, "LC-ωPBE-D3(BJ)": 35.3, "CCSD(T)": 45.5, "ωB97M-V in C-PCM": 48.8}, "energy_without_thermal_terms_by_ωB97M-V_kJ_per_mol": -39.0, "note": "By ωB97M-V, with the thermal terms, it lies under a neighbouring minimum, and so is no barrier from that side.", "centre": "Si2", "centre's_charge": 2.01, "centre's_neighbours": [{"atoms": "Si2–O5", "group": "O(Si), which leaves", "length_ang": 1.737, "bond_order": 0.56, "charge": -0.98, "hydrogen_bonds_accepted": 1}, {"atoms": "Si2–F1", "group": "F", "length_ang": 1.642, "bond_order": 0.57, "charge": -0.62, "hydrogen_bonds_accepted": 0, "angle_from_the_leaving_atom": 99}, {"atoms": "Si2–F3", "group": "F", "length_ang": 1.664, "bond_order": 0.56, "charge": -0.62, "hydrogen_bonds_accepted": 0, "angle_from_the_leaving_atom": 164}, {"atoms": "Si2–F4", "group": "F", "length_ang": 1.684, "bond_order": 0.52, "charge": -0.61, "hydrogen_bonds_accepted": 0, "angle_from_the_leaving_atom": 89}, {"atoms": "Si2–F7", "group": "F", "length_ang": 1.66, "bond_order": 0.55, "charge": -0.62, "hydrogen_bonds_accepted": 0, "angle_from_the_leaving_atom": 89}, {"atoms": "Si2–F8", "group": "FH", "length_ang": 2.294, "bond_order": 0.17, "charge": -0.51, "hydrogen_bonds_accepted": 1, "angle_from_the_leaving_atom": 83}], "other_changing_bonds": [{"atoms": "F8–H17", "length_ang": 1.085, "bond_order": 0.46}, {"atoms": "O9–H17", "length_ang": 1.276, "bond_order": 0.35}]}, {"point": "intermediate 3", "what": "an adduct", "molecules": "Si₂H₃OF₅²⁻ + 2 H₃O⁺ + H₂O", "free_energy_at_25_C_kJ_per_mol": {"ωB97M-V": 32.8, "PBE0-D3(BJ)": 46.0, "r²SCAN-D4": 27.4, "LC-ωPBE-D3(BJ)": 39.8, "CCSD(T)": 52.4, "ωB97M-V in C-PCM": 69.6}, "energy_without_thermal_terms_by_ωB97M-V_kJ_per_mol": -51.4, "centre": "Si2", "centre's_charge": 1.99, "centre's_neighbours": [{"atoms": "Si2–O5", "group": "O(Si), which leaves", "length_ang": 1.766, "bond_order": 0.53, "charge": -1.01, "hydrogen_bonds_accepted": 1}, {"atoms": "Si2–F1", "group": "F", "length_ang": 1.749, "bond_order": 0.45, "charge": -0.58, "hydrogen_bonds_accepted": 1, "angle_from_the_leaving_atom": 90}, {"atoms": "Si2–F3", "group": "F", "length_ang": 1.691, "bond_order": 0.53, "charge": -0.65, "hydrogen_bonds_accepted": 0, "angle_from_the_leaving_atom": 176}, {"atoms": "Si2–F4", "group": "F", "length_ang": 1.767, "bond_order": 0.43, "charge": -0.58, "hydrogen_bonds_accepted": 1, "angle_from_the_leaving_atom": 89}, {"atoms": "Si2–F7", "group": "F", "length_ang": 1.688, "bond_order": 0.52, "charge": -0.65, "hydrogen_bonds_accepted": 0, "angle_from_the_leaving_atom": 92}, {"atoms": "Si2–F8", "group": "F", "length_ang": 1.697, "bond_order": 0.5, "charge": -0.64, "hydrogen_bonds_accepted": 0, "angle_from_the_leaving_atom": 91}]}, {"point": "saddle 5", "what": "Between the two ends of its descents, H18 moves from O11 to O5 and H21 moves from O10 to O11.", "unstable_mode_per_cm": "612i", "that_mode_mostly_changes": ["O10–H21", "O11–H21"], "free_energy_at_25_C_kJ_per_mol": {"ωB97M-V": 28.7, "PBE0-D3(BJ)": 39.7, "r²SCAN-D4": 19.0, "LC-ωPBE-D3(BJ)": 33.9, "CCSD(T)": 49.5, "ωB97M-V in C-PCM": 64.4}, "energy_without_thermal_terms_by_ωB97M-V_kJ_per_mol": -47.0, "note": "By ωB97M-V, with the thermal terms, it lies under a neighbouring minimum, and so is no barrier from that side.", "centre": "Si2", "centre's_charge": 1.99, "centre's_neighbours": [{"atoms": "Si2–O5", "group": "O(Si), which leaves", "length_ang": 1.788, "bond_order": 0.51, "charge": -0.98, "hydrogen_bonds_accepted": 1}, {"atoms": "Si2–F1", "group": "F", "length_ang": 1.718, "bond_order": 0.48, "charge": -0.61, "hydrogen_bonds_accepted": 1, "angle_from_the_leaving_atom": 90}, {"atoms": "Si2–F3", "group": "F", "length_ang": 1.688, "bond_order": 0.53, "charge": -0.65, "hydrogen_bonds_accepted": 0, "angle_from_the_leaving_atom": 176}, {"atoms": "Si2–F4", "group": "F", "length_ang": 1.779, "bond_order": 0.42, "charge": -0.58, "hydrogen_bonds_accepted": 1, "angle_from_the_leaving_atom": 88}, {"atoms": "Si2–F7", "group": "F", "length_ang": 1.686, "bond_order": 0.52, "charge": -0.65, "hydrogen_bonds_accepted": 0, "angle_from_the_leaving_atom": 92}, {"atoms": "Si2–F8", "group": "F", "length_ang": 1.697, "bond_order": 0.5, "charge": -0.63, "hydrogen_bonds_accepted": 0, "angle_from_the_leaving_atom": 89}], "other_changing_bonds": [{"atoms": "O5–H18", "length_ang": 1.457, "bond_order": 0.22}, {"atoms": "O10–H21", "length_ang": 1.224, "bond_order": 0.4}, {"atoms": "O11–H18", "length_ang": 1.056, "bond_order": 0.61}, {"atoms": "O11–H21", "length_ang": 1.193, "bond_order": 0.43}]}, "intermediate 2", "saddle 3", "the products' complex"], "barrier_at_25_C_kJ_per_mol": {"ωB97M-V": 32.8, "PBE0-D3(BJ)": 46.0, "r²SCAN-D4": 27.4, "LC-ωPBE-D3(BJ)": 39.8, "CCSD(T)": 52.4, "ωB97M-V in C-PCM": 69.6}}, "other_minima": [{"point": "intermediate 4", "what": "an adduct", "molecules": "Si₂H₅O₂F₄⁻ + HF + H₃O⁺ + H₂O", "free_energy_at_25_C_kJ_per_mol": {"ωB97M-V": 15.6, "PBE0-D3(BJ)": 26.9, "r²SCAN-D4": 11.1, "LC-ωPBE-D3(BJ)": 18.5, "CCSD(T)": 31.2, "ωB97M-V in C-PCM": 33.1}, "energy_without_thermal_terms_by_ωB97M-V_kJ_per_mol": -55.7, "centre": "Si2", "centre's_charge": 1.99, "centre's_neighbours": [{"atoms": "Si2–O5", "group": "O(Si), which leaves", "length_ang": 1.763, "bond_order": 0.52, "charge": -0.96, "hydrogen_bonds_accepted": 1}, {"atoms": "Si2–F1", "group": "F", "length_ang": 1.684, "bond_order": 0.51, "charge": -0.62, "hydrogen_bonds_accepted": 0, "angle_from_the_leaving_atom": 89}, {"atoms": "Si2–F3", "group": "F", "length_ang": 1.692, "bond_order": 0.51, "charge": -0.59, "hydrogen_bonds_accepted": 1, "angle_from_the_leaving_atom": 95}, {"atoms": "Si2–F4", "group": "F", "length_ang": 1.676, "bond_order": 0.53, "charge": -0.64, "hydrogen_bonds_accepted": 0, "angle_from_the_leaving_atom": 89}, {"atoms": "Si2–F8", "group": "F", "length_ang": 1.675, "bond_order": 0.54, "charge": -0.63, "hydrogen_bonds_accepted": 0, "angle_from_the_leaving_atom": 171}, {"atoms": "Si2–O11", "group": "OH₂", "length_ang": 1.969, "bond_order": 0.34, "charge": -0.67, "hydrogen_bonds_accepted": 0, "angle_from_the_leaving_atom": 86}]}], "net_reaction": {"about": "That bond's reaction with the neutral reagent, between separate molecules in the continuum with no explicit water, each at 1 mol/L but for water, which is pure. Against eight measured equilibria, ωB97M-V's net reactions are 28 kJ/mol (109%) too favourable for the four in which HF replaces a borate's OH, and 6 (47%) off on average for the rest. Against the NBS tables (Wagman et al., J. Phys. Chem. Ref. Data 11, Suppl. 2, 1982), ωB97M-V in SMD hydrates a lone HF 14 kJ/mol (43%) too weakly, and a water 4 kJ/mol (16%) too strongly, which by itself makes the side with HF too high.", "smiles": "F + F[Si](F)(F)O[SiH3] >> F[Si](F)(F)F + O[SiH3]", "free_energy_at_25_C_kJ_per_mol": {"ωB97M-V": -10.3, "PBE0-D3(BJ)": -9.0, "r²SCAN-D4": -14.7, "LC-ωPBE-D3(BJ)": -5.9, "CCSD(T)": -10.4, "ωB97M-V in C-PCM": -7.1}, "energy_without_thermal_terms_by_ωB97M-V_kJ_per_mol": -5.2}, "other_saddles_or_held_points": {"about": "These are the structures' own B3LYP-D4 energies, with no thermal terms, above the reactants' complex. None is on the paths above.", "list": [{"between": ["intermediate 4", "intermediate 1"], "is_a_saddle": true, "energy_kJ_per_mol": -6.6, "changing_bonds_ang": ["Si–O 2.96", "F–H 1.34", "O–H 1.07"]}, {"between": ["the products' complex", "an adduct"], "is_a_saddle": true, "energy_kJ_per_mol": -1.3, "changing_bonds_ang": ["Si–O 3.03", "F–H 1.07", "O–H 1.29"]}, {"between": ["intermediate 1", "an adduct"], "is_a_saddle": true, "energy_kJ_per_mol": 9.8, "changing_bonds_ang": ["Si–O 3.08", "O–H 1.46", "O–H 1.05"]}]}, "starts_in_the_search": 8774, "series": ["Si–OSiH₃, with OH or F on the centre, in which what changes is the number of F groups on the centre", "Si–OSiH₃, with F or OSiH₃ on the centre, in which what changes is the number of OSiH₃ groups on the centre", "SiF₃ bound to another Si through O, in which what changes is the group that leaves", "Si–OSiH₃, with F or CH₃ on the centre, in which what changes is the number of CH₃ groups on the centre", "SiF₃ bound to SiH₃ through a bridge, in which what changes is the bridge", "SiF₃–OSiH₃ with each etchant"], "structures_ang": {"the separate cluster": ["F -0.840 -1.371 2.127", "Si -1.008 -0.107 1.184", "F -0.867 1.173 2.108", "F -2.503 -0.129 0.655", "O 0.038 -0.112 0.014", "Si 1.081 0.096 -1.262", "H 1.416 1.532 -1.351", "H 0.395 -0.367 -2.486", "H 2.287 -0.714 -0.989"], "the reactants' complex": ["F -1.239 1.118 -0.034", "Si -0.439 1.628 -1.303", "F -1.257 2.886 -1.828", "F 0.952 2.206 -0.811", "O -0.324 0.565 -2.462", "Si 0.312 -0.789 -3.195", "F 1.119 -0.661 -0.227", "F -1.874 -1.068 2.515", "O 1.967 0.343 1.736", "O -0.981 -2.117 0.529", "O -0.132 0.933 3.218", "H -0.198 -1.994 -2.511", "H -0.165 -0.753 -4.594", "H 1.787 -0.722 -3.153", "H 1.522 -0.192 0.662", "H -1.515 -1.507 1.665", "H 2.441 1.163 1.520", "H 1.182 0.613 2.307", "H -1.621 -2.100 -0.201", "H -0.203 -1.596 0.213", "H -0.810 0.260 2.991", "H -0.525 1.783 2.965"], "saddle 1": ["F -2.847 -1.117 1.239", "Si -3.075 0.270 0.505", "F -3.342 0.033 -1.040", "F -4.495 0.752 1.056", "O -2.034 1.407 0.857", "Si -0.512 2.073 0.741", "F 2.935 -0.041 -1.729", "F -0.793 -0.698 -0.478", "O 0.663 0.035 -2.516", "O 0.452 -1.843 1.149", "O 2.933 -1.229 0.723", "H -0.164 2.263 -0.682", "H 0.466 1.202 1.423", "H -0.595 3.381 1.426", "H 0.071 -0.235 -1.762", "H 1.964 0.009 -2.070", "H 0.208 -1.507 2.028", "H 0.411 0.948 -2.729", "H 1.437 -1.618 1.011", "H -0.178 -1.267 0.339", "H 3.509 -2.008 0.675", "H 2.984 -0.811 -0.166"], "intermediate 1": ["F -2.486 -1.626 1.535", "Si -1.735 -0.471 0.671", "F -1.720 1.069 1.232", "F -0.314 -0.768 1.589", "O -0.924 -0.850 -0.726", "Si -1.422 -0.798 -2.322", "F 3.150 -0.108 -0.100", "F -3.166 -0.144 -0.156", "O 1.688 0.893 1.751", "O 0.432 2.931 0.961", "O 1.630 -1.879 -0.553", "H -0.238 -1.209 -3.110", "H -2.532 -1.749 -2.554", "H -1.824 0.575 -2.695", "H 0.707 -1.518 -0.573", "H -0.478 2.581 0.993", "H 0.954 0.217 1.767", "H 2.330 0.585 1.039", "H 0.444 3.681 1.578", "H 1.236 1.782 1.435", "H 1.780 -2.291 -1.419", "H 2.490 -0.903 -0.342"], "saddle 2": ["F -1.299 -1.083 -0.249", "Si -0.746 -1.110 1.332", "F 0.069 -1.225 2.801", "F -1.248 -2.702 1.490", "O 0.029 0.447 1.053", "Si 0.872 1.359 2.154", "F -2.133 -0.469 1.989", "F 0.903 -1.902 0.563", "O 0.316 1.128 -1.332", "O -1.939 1.358 -2.517", "O 1.517 -1.372 -1.651", "H 2.160 0.728 2.531", "H 1.158 2.645 1.472", "H 0.068 1.625 3.370", "H 0.147 0.863 -0.323", "H -2.646 0.944 -1.994", "H 0.780 0.350 -1.718", "H -0.592 1.224 -1.806", "H -2.214 2.284 -2.624", "H 1.124 -1.998 -2.287", "H 2.483 -1.426 -1.770", "H 1.190 -1.666 -0.483"], "intermediate 2": ["F -1.965 -0.204 0.898", "Si -1.938 -0.164 -0.838", "F -1.385 1.417 -0.759", "F -3.551 0.259 -0.880", "O -0.105 -0.692 -0.717", "Si 0.480 -2.265 -0.472", "F -2.252 -1.823 -0.829", "F -1.790 -0.169 -2.511", "O -0.081 0.391 2.500", "O 1.473 1.964 1.461", "O 1.673 1.170 -1.130", "H 1.944 -2.089 -0.350", "H -0.088 -2.800 0.778", "H 0.160 -3.117 -1.633", "H 0.401 -0.425 2.726", "H -0.813 0.143 1.855", "H 0.619 1.099 2.014", "H 0.571 0.037 -0.901", "H 1.578 1.751 0.498", "H 1.109 2.864 1.500", "H 1.412 1.813 -1.811", "H 2.547 0.841 -1.400"], "saddle 3": ["F -1.818 -0.409 1.074", "Si -1.883 -0.007 -0.560", "F -1.353 1.508 -0.161", "F -3.489 0.252 -0.653", "O 0.609 -0.414 -0.413", "Si 1.104 -2.022 -0.326", "F -1.821 -1.627 -0.901", "F -1.497 0.311 -2.155", "O -0.640 1.114 2.965", "O 1.371 1.151 1.530", "O 1.215 0.984 -2.533", "H 0.400 -2.627 0.820", "H 0.800 -2.718 -1.595", "H 2.568 -2.045 -0.091", "H -0.506 0.607 3.783", "H -1.216 0.558 2.393", "H 0.532 1.176 2.206", "H 0.928 0.098 -1.226", "H 1.091 0.566 0.747", "H 1.525 2.051 1.188", "H 1.770 0.541 -3.194", "H 0.312 0.954 -2.896"], "the products' complex": ["F 2.454 0.397 -3.270", "Si 1.512 0.640 -1.972", "F 0.038 1.297 -2.158", "F 2.183 2.141 -1.709", "O -1.409 0.505 0.716", "Si -1.920 2.054 0.374", "F 2.030 0.135 -0.507", "F 0.815 -0.904 -2.214", "O 0.045 -2.755 1.359", "O -1.122 -1.673 -0.597", "O 0.812 -0.192 2.023", "H -2.765 2.560 1.484", "H -0.759 2.957 0.201", "H -2.723 1.968 -0.864", "H 0.801 -3.318 1.129", "H -0.637 -2.210 0.161", "H 0.431 -1.932 1.745", "H -0.624 0.358 1.312", "H -0.432 -1.468 -1.283", "H -1.343 -0.776 -0.156", "H 1.486 0.042 1.359", "H 1.125 0.172 2.866"], "saddle 4": ["F -0.073 -0.681 3.133", "Si -0.652 -0.422 1.619", "F -2.251 -0.754 1.939", "F -0.485 -1.997 1.046", "O 0.846 -0.023 0.835", "Si 2.023 -1.059 0.276", "F -0.975 1.201 1.751", "F -1.515 -0.084 -0.478", "O -1.417 -2.111 -1.683", "O -0.929 2.435 -1.366", "O 1.126 2.362 0.063", "H 3.182 -0.197 -0.057", "H 1.589 -1.772 -0.947", "H 2.416 -2.033 1.319", "H -0.947 -2.721 -1.085", "H -0.861 -2.039 -2.479", "H -1.467 -0.995 -1.066", "H 1.028 1.401 0.458", "H -0.743 2.476 -2.318", "H -1.250 1.523 -1.194", "H 1.065 3.003 0.794", "H 0.287 2.485 -0.561"], "intermediate 3": ["F -2.054 0.152 -0.689", "Si -1.484 -1.135 0.349", "F -3.002 -1.151 1.093", "F -1.018 0.105 1.519", "O 0.114 -1.010 -0.393", "Si 1.314 -2.135 -0.313", "F -1.995 -2.271 -0.789", "F -0.923 -2.339 1.405", "O 1.038 1.484 1.658", "O -1.126 2.379 -1.296", "O 1.134 1.359 -0.878", "H 1.948 -2.197 1.029", "H 2.354 -1.705 -1.285", "H 0.851 -3.492 -0.691", "H 0.208 0.878 1.672", "H 1.278 1.546 0.662", "H 1.764 1.025 2.121", "H 0.774 0.414 -0.831", "H -1.340 3.071 -0.643", "H -1.601 1.518 -1.019", "H -0.125 2.129 -1.195", "H 1.891 1.375 -1.485"], "saddle 5": ["F -1.783 0.410 -0.219", "Si -1.403 -1.213 0.199", "F -2.954 -1.403 0.840", "F -0.886 -0.609 1.791", "O 0.271 -0.970 -0.378", "Si 1.400 -2.167 -0.562", "F -1.906 -1.751 -1.317", "F -0.984 -2.783 0.690", "O 0.582 1.342 2.121", "O -0.705 2.364 -1.584", "O 1.168 1.372 -0.457", "H 1.855 -2.727 0.734", "H 2.566 -1.516 -1.215", "H 0.920 -3.263 -1.436", "H 0.933 1.542 1.200", "H -0.054 0.528 2.011", "H 0.057 2.110 2.417", "H 0.840 0.368 -0.474", "H -0.946 3.243 -1.244", "H -1.343 1.718 -1.184", "H 0.327 1.969 -1.058", "H 2.045 1.435 -0.873"], "intermediate 4": ["F -0.414 -0.603 -2.609", "Si 0.327 0.325 -1.415", "F -1.090 1.204 -1.125", "F 1.168 1.150 -0.224", "O -0.043 -0.937 -0.242", "Si -0.954 -2.312 -0.495", "F -0.699 1.403 2.943", "F 0.897 1.383 -2.581", "O -1.598 2.579 1.094", "O 0.631 -0.586 2.107", "O 1.973 -0.693 -1.776", "H -2.319 -1.981 -0.959", "H -1.036 -2.971 0.831", "H -0.293 -3.228 -1.451", "H 0.366 -0.713 1.068", "H 0.126 0.215 2.468", "H -1.190 3.457 1.012", "H -1.096 1.947 2.107", "H -1.384 2.096 0.258", "H 1.583 -0.387 2.165", "H 2.344 -1.174 -1.016", "H 2.701 -0.174 -2.161"]}, "run_times": ["search by a learned potential (OrbMol-v2) plus a model of solvation, 2 runs (13 to 22 atoms): 159 to 1,558 s each on 16 vCPUs (AMD EPYC).", "convergence of saddles, with the descents to their ends, by B3LYP-D4 in C-PCM water, in PySCF, 7 runs (22 atoms): 363 to 1,131 s each on 8 vCPUs (AMD EPYC, Intel Xeon).", "relaxation of the lowest candidates by B3LYP-D4 in C-PCM water, in PySCF, 6 runs (22 atoms): 279 to 545 s each on 8 vCPUs (AMD EPYC, Intel Xeon).", "vibrations by B3LYP-D4 in C-PCM water, in PySCF, 11 runs (22 atoms): 402 to 628 s each on 16 vCPUs (AMD EPYC, Intel Xeon).", "search by a learned potential (OrbMol-v2) plus a model of solvation, 4 runs (2 to 9 atoms): 11 to 175 s each on 4 vCPUs (AMD EPYC, Intel Xeon).", "relaxation of the lowest candidates by B3LYP-D4 in C-PCM water, in PySCF, 5 runs (2 to 13 atoms): 12 to 142 s each on 4 vCPUs (AMD EPYC, Intel Xeon).", "vibrations by B3LYP-D4 in C-PCM water, in PySCF, 5 runs (2 to 13 atoms): 7 to 175 s each on 4 vCPUs (AMD EPYC).", "def2-TZVPD single points in PySCF, in four functionals in SMD water, and in ωB97M-V also in C-PCM and a vacuum, 16 runs (2 to 22 atoms): 11 to 722 s each on 4 vCPUs (AMD EPYC, Intel Xeon)."]}